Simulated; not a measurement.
{"formula": "Au8InSb2", "space_group": "P-1", "property": "Mössbauer parameters", "of": {"nucleus": "121Sb"}, "method": {"name": "r²SCAN", "program": "dft", "known_error": "In our tests its isomer shifts missed 16 measured ones by 0.5 mm/s on average, and its quadrupole couplings missed 83 measured ones of various elements, three of them Sb's, by 10% in the median."}, "notes": ["The parameters are for atoms at rest. Velocities are for the γ ray of 37.13 keV. The coupling is eQVzz, for the ground level's tabulated quadrupole moment Q of −543 mb (Stone, IAEA, INDC(NDS)-0833, 2021).", "The isomer shift is against InSb, from the density at the nucleus by a straight line that is fitted to the measured shifts of 16 sites. In our tests that line put InSb itself at +0.47 mm/s, and not at zero. How well it ranks similar crystals hasn't been tested.", "Spin–orbit coupling is left out, which can move the gradients at and beside Au, In and Sb. In our tests it moved some heavy elements' by next to nothing, and Bi's in Bi₂Se₃ by over half."], "structure": {"cell": {"a": 5.5, "b": 5.71, "c": 8.149, "alpha": 84.12, "beta": 85.71, "gamma": 64.71}, "sites": [["Au", "2i", 0.0689, 0.1957, 0.6641], ["Au", "2i", 0.1848, 0.6491, 0.6587], ["Au", "2i", 0.3636, 0.9166, 0.3921], ["Au", "2i", 0.3746, 0.2535, 0.9162], ["In", "1a", 0, 0, 0], ["Sb", "2i", 0.3465, 0.371, 0.2306]], "relaxed_in": "r²SCAN", "starting_structure": "a calculated one from the Alexandria database"}, "values": {"sites": {"Sb": {"isomer_shift_mm_per_s": -2.37, "quadrupole_coupling_mm_per_s": 2.96, "Vzz_1e21_V_per_m2": -6.76, "asymmetry": 0.29, "Vzz_axis": "towards a neighbouring Au"}}}, "ground_state": {"method": "r²SCAN", "program": "dft", "energy_above_hull_meV_per_atom": 64, "magnetic_order": "none"}, "notes_on_the_results": {"notes": ["By Löwdin's projections, Sb's valence shell holds 1.83 s and 3.42 p electrons, of which the p orbital along the axis of Vzz holds 1.18 electrons, and the two across it 1.12 each on average. These counts move charge from anions to cations, so they compare only between sites with like neighbours, and to about 0.03 electron. In our tests an imbalance of under 0.2 electron followed the gradient poorly. In a few test crystals an s electron was worth about −19 mm/s of shift, and a p electron +1."]}, "run_times": {"this_property": ["r²SCAN single point with electric field gradients, 2 runs (11 atoms): 36 s (384 k-points) and 81 s (864 k-points) on 16 vCPUs (Intel Xeon).", "r²SCAN single point (11 atoms, 378 k-points): 64 s on 16 vCPUs (Intel Xeon).", "Together these used 48 vCPU-minutes."]}}